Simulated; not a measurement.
{"formula": "RbBeCrS3", "space_group": "Cmcm", "property": "electric field gradients and quadrupole couplings", "method": {"name": "r²SCAN", "program": "dft", "known_error": "In our tests on 74 crystals, none a known magnet or with a U, 83 quadrupole couplings lay typically 10% from the measured ones, but small ones can be far off, and in four salts with nearly degenerate d orbitals Fe's Mössbauer splittings were mostly 1.6 to 3 times too large."}, "notes": ["The gradients are for atoms at rest. Vzz is the tensor's principal value of largest size. A coupling is the size of eQVzz/h, for the isotope's tabulated quadrupole moment Q (Stone, IAEA, INDC(NDS)-0833, 2021). A site's number counts its element's sites in the structure's order.", "The gradients are those of the magnetic state, whose order, uneven filling of the orbitals or slight distortion can give a site a gradient or an asymmetry that the structure's symmetry forbids. Where it makes a site's atoms differ, the largest is given. An NQR line leaves out the hyperfine field of that order, which would split it.", "The remaining notes are on the crystal's structure and ground state.", "r²SCAN can choose the wrong magnetic order, or give one to a crystal that really has none."], "caution": "Some of these results are doubtful; see the notes after them.", "values": {"sites": {"Rb": {"Vzz_1e21_V_per_m2": 5.25, "asymmetry": 0.77, "Vzz_axis": "along a (towards a neighbouring Rb)", "isotope": "87Rb", "quadrupole_coupling_size_MHz": 16.9, "highest_NQR_line_MHz": 9.27}, "Be": {"Vzz_1e21_V_per_m2": -0.24, "asymmetry": 0.56, "isotope": "9Be", "quadrupole_coupling_size_MHz": 0.312, "highest_NQR_line_MHz": 0.164}, "Cr": {"Vzz_1e21_V_per_m2": 3.58, "asymmetry": 0.32, "isotope": "53Cr", "quadrupole_coupling_size_MHz": 13.0, "highest_NQR_line_MHz": 6.6}, "S1": {"Vzz_1e21_V_per_m2": 5.11, "asymmetry": 0.9, "isotope": "33S", "quadrupole_coupling_size_MHz": 8.58, "highest_NQR_line_MHz": 4.84}, "S2": {"Vzz_1e21_V_per_m2": 2.19, "asymmetry": 0.63, "isotope": "33S", "quadrupole_coupling_size_MHz": 3.68, "highest_NQR_line_MHz": 1.96}}}, "structure": {"cell": {"a": 3.576, "b": 14.641, "c": 9.413}, "sites": [["Rb", "4c", 0, 0.2587, 0.25], ["Be", "4c", 0, 0.5344, 0.25], ["Cr", "4a", 0, 0, 0], ["S", "4c", 0, 0.9495, 0.25], ["S", "8f", 0, 0.3942, 0.5595]], "relaxed_in": "r²SCAN", "starting_structure": "a calculated one from the Open Quantum Materials Database"}, "ground_state": {"method": "r²SCAN", "program": "dft", "energy_above_hull_meV_per_atom": 0, "magnetic_order": "antiferromagnetic"}, "notes_on_the_results": {"notes": ["Where the asymmetry is near 1, Vzz's sign and axis say little.", "The remaining notes are on the crystal's structure and ground state.", "Without a U, the gap in r²SCAN of a compound with moments on an open d shell can be several times too narrow."]}, "run_times": {"this_property": ["r²SCAN single point with electric field gradients (12 atoms, 192 k-points, spin-polarised): 18 s on 16 vCPUs (Intel Xeon)."]}}